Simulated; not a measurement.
{"formula": "BaSr2IrO6", "space_group": "P2_1/c", "property": "refractive index and optical absorption", "method": {"name": "r²SCAN by independent particles, moved to HSE06's gap, without excitons, local fields, phonons or spin–orbit coupling", "program": "dft", "known_error": "We have no test on magnets, and in our tests on 54 other crystals with direct gaps over 1.2 eV, it missed the refractive index measured below the gap by 3% on average."}, "notes": ["Spin–orbit coupling, which is left out, may change the gap and this spectrum.", "The onsets share the error of HSE06's gap. In our one test on a magnet of a 4d or 5d metal HSE06's gap was about 2 eV wider than the measured one, and in 44 magnetic insulators of 3d metals it missed by 0.7 eV on average.", "The remaining notes are on the crystal's structure and ground state.", "With spin–orbit coupling a gap in r²SCAN is usually too narrow, so it needn't be nearer the real one than the gap without.", "The magnetic orders were compared without spin–orbit coupling, which is strong on Ir, and can change which is lowest.", "r²SCAN can choose the wrong magnetic order, or give one to a crystal that really has none."], "caution": "Some of these results are doubtful; see the notes after them.", "structure": {"cell": {"a": 5.839, "b": 6.31, "c": 10.243, "beta": 123.99}, "sites": [["Ba", "2a", 0, 0, 0], ["Sr", "4e", 0.2205, 0.0475, 0.7345], ["Ir", "2d", 0.5, 0, 0.5], ["O", "4e", 0.1901, 0.1605, 0.4661], ["O", "4e", 0.2609, 0.7487, 0.9114], ["O", "4e", 0.4075, 0.0814, 0.2931]], "relaxed_in": "r²SCAN", "starting_structure": "a calculated one from the Alexandria database"}, "values": {"refractive_index_at_long_wavelengths": 2.25, "electronic_permittivity": 5.05, "refractive_index_at_589_nm": 2.56, "refractive_index_at_589_nm_by_polarisation": {"along c": 2.47, "along b": 2.53, "perpendicular to the bc plane": 2.68}, "birefringence_at_long_wavelengths": 0.076, "birefringence_at_589_nm": 0.214, "abbe_number": null, "onset_of_direct_absorption_at_1_per_μm_eV": 2.33, "onset_above_band_gap_eV": 0.1, "onset_of_direct_absorption_at_10_per_μm_eV": 2.46, "direct_absorption_at_589_nm_per_μm": 0, "efficiency_of_an_ideal_solar_cell_0.5_μm_thick_by_direct_absorption_percent": 15.0}, "ground_state": {"method": "r²SCAN", "program": "dft", "energy_above_hull_meV_per_atom": 89, "magnetic_order": "antiferromagnetic"}, "notes_on_the_results": {"notes": ["Every transition is moved up by 1.19 eV, which makes the least direct gap 2.23 eV, as in HSE06. That is also its band gap.", "The transition across r²SCAN's least direct gap is forbidden or nearly so: its Kane energy 2|p|²/m is under 0.01 eV. No transition at that point up to 3.0 eV higher has a mean Kane energy of 1 eV.", "The polarisations' onsets lie close together: their spread, from where one reaches 1 per μm to where all do, is 0.02 eV.", "Up to 9 eV, the mean ε₂, smoothed by 0.1 eV, has peaks of 5.1 at 2.6 eV, 8.9 at 3.8 eV, 1.4 at 5.4 eV and 5.4 at 7.4 eV.", "The mean index rises by 1.0417 from 656 to 486 nm, for an Abbe number of 1.5, which doesn't count, since the crystal absorbs at or near those wavelengths.", "Sunlight (AM1.5G) offers 10.1 mA/cm² above the band gap of 2.23 eV, of which a film 500 nm thick on a mirror, with no reflection at its front, absorbs 8.5. With only the radiative loss of a perfect absorber with that gap, a film's efficiency would be 15.0%. That is as uncertain as the absorption near the edge.", "The shift exceeds the gap that it corrects, so the strength of the absorption near the edge is uncertain. Where that absorption is strong, the index is uncertain too, even at long wavelengths. In a magnet one shift for all transitions is crude, and those within an ion's own shell, which colour many such crystals, are missing. If p, d or f levels of Ir form a band edge, spin–orbit coupling mixes them, which can brighten a weak or forbidden transition, though not one that parity forbids.", "The remaining notes are on the crystal's structure and ground state.", "The ground state's band edges weren't searched for again with spin–orbit coupling, so its gap with that may be too wide.", "Without a U, the gap in r²SCAN of a compound with moments on an open d shell can be several times too narrow."]}, "run_times": {"this_property": ["HSE06 single point with band energies (40 atoms, 12 k-points, bands at 4 k-points, spin-polarised): 71 s on 32 vCPUs (AMD EPYC).", "r²SCAN single point with independent-particle optics (40 atoms, 72 k-points, 36-point k-mesh for the optics, 375 bands, k·p interpolation between the k-points, spin-polarised): 3.3 min on 16 vCPUs (AMD EPYC).", "r²SCAN single point with independent-particle optics (40 atoms, 72 k-points, 1 k-point for the optics, 133 empty bands, spin-polarised): 1.8 min on 16 vCPUs (AMD EPYC).", "Together these used 2.0 vCPU-hours."]}}